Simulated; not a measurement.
{"molecule": "Nb(OEt)3", "what": "How triethoxoniobium ionises, takes up an electron and breaks into ions, in the gas", "formula": "C6H15NbO3", "ligands": {"OEt": "ethoxo"}, "about": "Each species is calculated as one molecule in vacuum, in its lowest form found. Molecules are chosen to fill series, and some have never been made.", "series": ["The ions of M(OEt)3, in the gas", "The ions of NbX3, in the gas", "The ions of Nb(OEt)ₙ, in the gas", "Ions by the loss of OEt from M(OEt)3, in the gas", "Ions by the loss of X from NbX3, in the gas", "Ions by the loss of OEt from Nb(OEt)ₙ, in the gas"], "method": {"program": "PySCF 2.15.1, with density fitting. Our own code converges most of its orbitals, by direct minimisation, moves the atoms, and does some of its sums in a faster order.", "structures": "Relaxed in ωB97X-D3(BJ) and def2-TZVP (def2-SVP on C and H past 12 atoms), with core potentials beyond Kr, and with diffuse s and p functions for an anion. Differences of its forces gave the harmonic vibrations. Hirshfeld's charges and spins rest on spherical, spin-restricted Hartree–Fock atoms in their ground configurations, with fractional fillings.", "search": "A neutral's shapes, conformers and spins were searched with the learned potential OrbMol-v2, and then with DFT. Each ion was relaxed in its likely spins, first in def2-SVP, from the neutral's structure, from forms that the potential proposed and, with up to 8 atoms, from stretched and bent ones. It's the lowest form that any start reached, even if its bonds changed. Other isomers weren't searched for, and may lie lower.", "energies": "Differences of single points on those structures, with all electrons and scalar relativity (X2C), in x2c-TZVPPall with diffuse s, p and d functions (on H, x2c-TZVPall with a diffuse s). Each electronic state is the lowest found in ωB97X-D3(BJ), and the other methods start from it. Open shells are unrestricted, and so is a singlet where that was found to lower it. The main method is ωB97M-V, whose VV10 term is added after convergence, and B2GP-PLYP is a double hybrid. Each species has the spin that is lowest in ωB97M-V, unless all three other functionals put another lower. PBE0, and r²SCAN more so, tend to spread a hole or an extra electron too widely, which makes such ions too stable. An anion counts only if it holds its electron, in ωB97M-V and at its own structure, since the energy of one that doesn't depends on the basis.", "shared_terms": "Every method's value includes the same spin–orbit shift, from two-component X2C with Boettger's screening, in a split-valence basis, with 30% exact and 70% non-collinear Slater exchange, whose spin part is scaled where a transition metal's spin would otherwise change. In tests that scaling itself lowered a state by up to 0.14 eV (2% of an ionisation energy), and which states had it isn't recorded. The shift can also miss much of a degenerate level's lowering, which matters most in small radicals of heavy metals. Adiabatic values and thresholds are for 0 K, with the same unscaled zero-point energies. Vertical ones have none. An affinity is positive where the anion lies below the neutral.", "neutrals_whose_search_was_refined_in_PBE0-D3(BJ)_in_dft": ["Nb(OEt)3", "OEt"]}, "checks_against_measurements": ["On 24 measured vertical ionisation energies of transition metals' compounds (d⁰ and d¹⁰ halides and oxides, metallocenes and two carbonyls), ωB97M-V is off by a mean of 0.22 eV (2.3%), which passes the limit of 5% that was set beforehand, as do its trends. It had no case like this one, so this counts as unchecked.", "On 23 measured adiabatic ionisation energies of transition metals' compounds (small oxides, carbonyls, Cp compounds and three monofluorides), ωB97M-V is off by a mean of 0.22 eV (2.9%), which passes the limit of 5% that was set beforehand, as do its trends. It had no case like this one, so this counts as unchecked.", "On 36 measured adiabatic electron affinities of transition metals' compounds (mostly oxides and carbonyls, with only two halides), ωB97M-V is off by a mean of 0.20 eV (9.8%), which passes the limit of 12% that was set beforehand, as do its trends. It had no case like this one, so this counts as unchecked.", "On 14 measured vertical detachment energies (two thirds of them of metal halides' closed-shell anions), ωB97M-V is off by a mean of 0.13 eV (2.7%), but that is too few to judge. It gave no value for 1 more. Its mean signed error is -2.0%, and its largest is 0.22 eV. Its differences between related molecules are 17% off, and 5 of the 5 that are clearly not zero have the right sign. The other methods' mean errors are PBE0-D3(BJ) 11.1% on 14, r²SCAN-D4 15.0% on 14, B2GP-PLYP-D3(BJ) 5.4% on 14, CCSD(T) 1.2% on 14.", "On 16 measured thresholds of dissociative ionisation (of halomethanes, three hydrides and three carbonyls), ωB97M-V is off by a mean of 0.25 eV (2.1%), which passes the limit of 3% that was set beforehand, as do its trends. It had no case like this one, so this counts as unchecked.", "Vertical affinities and the other thresholds have no check of their own."], "check_of_the_search": "120 of these molecules, of up to 25 atoms, were drawn at random and calculated again from other starts, with twice the search. Of 63 main-group ones, 59 kept their ionisation energies and adiabatic affinity within 0.05 eV (about 0.5% of an ionisation energy), and in 1 a value changed by over 0.2 eV or only one search found the ion. Of 57 with a transition metal, 54 kept their ionisation energies and adiabatic affinity within 0.05 eV (about 0.5% of an ionisation energy), and in none a value changed by over 0.2 eV or only one search found the ion.", "check_in_a_second_code": "Psi4 1.11 repeated ωB97M-V's single points for 56 small molecules drawn at random, from its own first guess and with no search for the electronic state. Of 99 adiabatic ionisation energies and affinities, 88 agree within 0.02 eV (about 0.2% of an ionisation energy, or 1% of an affinity), and 9 differ by over 0.1 eV. In 8 of those Psi4's total energies are the higher, as they would be if it stopped in a higher state. The median difference is 0.3 meV. ", "doubts": ["Some of these results are doubtful; see the notes after them."], "ionisation": {"vertical_ionisation_energy": {"eV": {"ωB97M-V": 5.75, "PBE0-D3(BJ)": 5.47, "r²SCAN-D4": 5.31, "B2GP-PLYP-D3(BJ)": 5.52}, "agreement": "They agree on its sign, and span 0.44 eV (8% of ωB97M-V's).", "of_which_eV": {"spin–orbit": 0.0}}, "adiabatic_ionisation_energy": {"eV": {"ωB97M-V": 5.64, "PBE0-D3(BJ)": 5.38, "r²SCAN-D4": 5.24, "B2GP-PLYP-D3(BJ)": 5.43}, "agreement": "They agree on its sign, and span 0.40 eV (7% of ωB97M-V's).", "of_which_eV": {"zero-point": 0.02, "spin–orbit": 0.0}}, "the_ion's_relaxation_from_the_neutral's_structure_in_ωB97M-V_eV": -0.14, "the_orbital_that_is_emptied_in_ωB97M-V": {"percent_on": {"Nb 4d": 66, "Nb 5s": 30}, "rms_radius_Å": 1.6, "without_that_electron_it_is_a": "doublet"}}, "attachment": {"adiabatic_electron_affinity": {"eV": {"ωB97M-V": 0.0, "PBE0-D3(BJ)": 0.11, "r²SCAN-D4": 0.19, "B2GP-PLYP-D3(BJ)": -0.16}, "agreement": "They disagree on its sign, and span 0.35 eV.", "of_which_eV": {"zero-point": 0.07, "spin–orbit": 0.0}}, "anion's_vertical_detachment_energy": {"eV": {"ωB97M-V": 0.42, "PBE0-D3(BJ)": 0.3, "r²SCAN-D4": 0.3, "B2GP-PLYP-D3(BJ)": 0.27}, "agreement": "They agree on its sign, and span 0.15 eV (36% of ωB97M-V's).", "of_which_eV": {"spin–orbit": 0.0}}, "the_extra_electron's_orbital_in_the_relaxed_anion_in_ωB97M-V": {"percent_on": {"Nb 4d": 49, "Nb 5s": 45}, "rms_radius_Å": 2.3, "without_that_electron_it_is_a": "triplet"}, "notes": ["At the neutral's structure, Nb(OEt)3⁻ isn't bound in these calculations, so no vertical affinity is given.", "In ωB97M-V the anion lies above the neutral and a free electron, so it's at best metastable."]}, "breaking": {"a_threshold_is": "The least energy that an electron has to bring, for two parts at rest in their lowest forms. An ion can appear later than that, since no barrier or rate of breaking is calculated, and attachment happens only at the molecule's resonances, which aren't calculated either. A negative threshold means that the step gives out energy. To break a bond into neutrals or an ion pair, an electron usually has to excite the molecule first, which can take several eV more than the energy given. Only the breaks that are listed were calculated, and another, such as one within a ligand or the loss of H2 or HX, may need less.", "breaks": [{"parts": [{"species": "Nb(OEt)2", "name": "diethoxoniobium", "spins": {"Nb(OEt)2": "quartet", "Nb(OEt)2⁺": "triplet", "Nb(OEt)2⁻": "triplet"}, "in_ωB97M-V_eV": {"adiabatic ionisation energy": 6.46, "adiabatic electron affinity": 0.59}}, {"species": "OEt", "name": "ethoxyl radical", "spins": {"OEt": "doublet", "OEt⁺": "singlet", "OEt⁻": "singlet"}, "in_ωB97M-V_eV": {"adiabatic ionisation energy, to OEt⁺ (rearranged)": 6.28, "adiabatic electron affinity": 1.55}, "notes": ["OEt⁺ has 1 stretched or broken C–H bond (1.89 Å) and 1 new O–H contact at a bonding distance (0.98 Å).", "In the search's def2-SVP, the lowest form with the neutral's bonds is a triplet 3.9 eV higher, which may not be a minimum."]}], "thresholds": [{"bond dissociation energy at 0 K": "Nb(OEt)3 → Nb(OEt)2 + OEt", "eV": {"ωB97M-V": 4.19, "PBE0-D3(BJ)": 3.8, "r²SCAN-D4": 3.8, "B2GP-PLYP-D3(BJ)": 4.27}, "agreement": "They agree on its sign, and span 0.47 eV (11% of ωB97M-V's).", "of_which_eV": {"zero-point": -0.16, "spin–orbit": 0.0}}, {"dissociative ionisation": "e⁻ + Nb(OEt)3 → Nb(OEt)2⁺ + OEt + 2 e⁻", "eV": {"ωB97M-V": 10.65, "PBE0-D3(BJ)": 10.31, "r²SCAN-D4": 10.25, "B2GP-PLYP-D3(BJ)": 10.7}, "agreement": "They agree on its sign, and span 0.45 eV (4% of ωB97M-V's).", "of_which_eV": {"zero-point": -0.15, "spin–orbit": 0.0}, "dissociation_energy_of_Nb(OEt)3⁺_into_these_in_ωB97M-V_eV": 5.01}, {"dissociative ionisation": "e⁻ + Nb(OEt)3 → Nb(OEt)2 + OEt⁺ (rearranged) + 2 e⁻", "eV": {"ωB97M-V": 10.47, "PBE0-D3(BJ)": 10.2, "r²SCAN-D4": 10.24, "B2GP-PLYP-D3(BJ)": 10.56}, "agreement": "They agree on its sign, and span 0.36 eV (3% of ωB97M-V's).", "of_which_eV": {"zero-point": -0.05, "spin–orbit": 0.0}, "dissociation_energy_of_Nb(OEt)3⁺_into_these_in_ωB97M-V_eV": 4.83}, {"dissociative attachment": "e⁻ + Nb(OEt)3 → Nb(OEt)2⁻ + OEt", "eV": {"ωB97M-V": 3.61, "PBE0-D3(BJ)": 3.49, "r²SCAN-D4": 3.55, "B2GP-PLYP-D3(BJ)": 3.87}, "agreement": "They agree on its sign, and span 0.38 eV (11% of ωB97M-V's).", "of_which_eV": {"zero-point": -0.2, "spin–orbit": 0.0}, "dissociation_energy_of_Nb(OEt)3⁻_into_these_in_ωB97M-V_eV": 3.61}, {"dissociative attachment": "e⁻ + Nb(OEt)3 → Nb(OEt)2 + OEt⁻", "eV": {"ωB97M-V": 2.65, "PBE0-D3(BJ)": 2.34, "r²SCAN-D4": 2.3, "B2GP-PLYP-D3(BJ)": 2.66}, "agreement": "They agree on its sign, and span 0.36 eV (14% of ωB97M-V's).", "of_which_eV": {"zero-point": -0.16, "spin–orbit": 0.0}, "dissociation_energy_of_Nb(OEt)3⁻_into_these_in_ωB97M-V_eV": 2.65}, {"ion pair": "e⁻ + Nb(OEt)3 → Nb(OEt)2⁺ + OEt⁻ + e⁻", "eV": {"ωB97M-V": 9.11, "PBE0-D3(BJ)": 8.86, "r²SCAN-D4": 8.76, "B2GP-PLYP-D3(BJ)": 9.09}, "agreement": "They agree on its sign, and span 0.35 eV (4% of ωB97M-V's).", "of_which_eV": {"zero-point": -0.14, "spin–orbit": 0.0}}]}], "notes": ["In ωB97M-V the lowest dissociative ionisation here is e⁻ + Nb(OEt)3 → Nb(OEt)2 + OEt⁺ (rearranged) + 2 e⁻, at 10.47 eV. It's the lowest in the other methods too.", "Of the thresholds given, the lowest whose ion keeps its own bonds is e⁻ + Nb(OEt)3 → Nb(OEt)2⁺ + OEt + 2 e⁻, at 10.65 eV.", "In ωB97M-V the lowest dissociative attachment here is e⁻ + Nb(OEt)3 → Nb(OEt)2 + OEt⁻, at 2.65 eV. It's the lowest in the other methods too."]}, "structures": [{"species": "Nb(OEt)3", "spin": "singlet", "spins_relaxed": ["singlet", "triplet"], "electronic_energies_of_other_low_spins_over_this_one_eV": {"triplet": {"ωB97M-V": 0.36, "PBE0-D3(BJ)": 0.14, "r²SCAN-D4": 0.1, "B2GP-PLYP-D3(BJ)": 0.36}}, "in_ωB97X-D3(BJ)": {"parts": [{"part": "Nb", "count": 1, "Hirshfeld_charge_e": 0.5}, {"part": "OEt", "count": 3, "distances_Å": {"Nb–O": 1.855}, "Hirshfeld_charge_e": -0.17}], "angles_degrees": {"O–Nb–O": [120]}, "zero_point_energy_eV": 5.757, "atoms_Å": "Nb 0.000 0.000 0.000; C -0.939 3.852 -0.252; C -0.672 2.870 -1.380; O -0.370 1.590 -0.881; H -1.174 4.850 -0.656; H -1.790 3.515 0.360; H -0.055 3.940 0.399; H -1.554 2.785 -2.039; H 0.175 3.210 -2.000; C 1.170 -3.764 -0.462; C 0.882 -2.728 -1.536; O 0.491 -1.504 -0.965; H 0.274 -3.940 0.153; H 1.982 -3.419 0.198; H 1.474 -4.720 -0.917; H 0.074 -3.073 -2.204; H 1.777 -2.552 -2.158; C 0.164 -1.866 3.464; C -0.144 -0.398 3.220; O -0.116 -0.097 1.846; H -0.577 -2.504 2.957; H 1.163 -2.120 3.076; H 0.140 -2.093 4.541; H 0.593 0.245 3.731; H -1.143 -0.139 3.612"}}, {"species": "Nb(OEt)3⁺", "spin": "doublet", "⟨S²⟩_in_ωB97M-V": 0.75, "starts_relaxed": {"by the learned potential": 36, "by DFT": 3}, "in_ωB97X-D3(BJ)": {"parts": [{"part": "Nb", "count": 1, "Hirshfeld_charge_e": 1.02, "Hirshfeld_spin": 0.98}, {"part": "OEt", "count": 3, "distances_Å": {"Nb–O": 1.817}, "Hirshfeld_charge_e": -0.01, "Hirshfeld_spin": 0.01}], "angles_degrees": {"O–Nb–O": [120]}, "zero_point_energy_eV": 5.782, "atoms_Å": "Nb 0.000 0.000 0.000; C -1.358 3.725 -0.319; C -0.891 2.790 -1.413; O -0.450 1.536 -0.861; H -1.688 4.675 -0.765; H -2.208 3.296 0.233; H -0.543 3.946 0.388; H -1.693 2.553 -2.129; H -0.036 3.199 -1.973; C 0.775 -3.867 -0.642; C 0.706 -2.724 -1.631; O 0.425 -1.485 -0.955; H -0.183 -3.993 -0.115; H 1.575 -3.704 0.097; H 0.993 -4.803 -1.178; H -0.092 -2.865 -2.376; H 1.658 -2.578 -2.164; C -0.044 -1.841 3.505; C -0.265 -0.372 3.217; O -0.142 -0.107 1.807; H -0.791 -2.462 2.989; H 0.965 -2.157 3.196; H -0.140 -2.020 4.587; H 0.477 0.268 3.719; H -1.271 -0.035 3.513"}}, {"species": "Nb(OEt)3⁻", "spin": "doublet", "⟨S²⟩_in_ωB97M-V": 0.77, "spins_relaxed": ["doublet", "quartet"], "electronic_energies_of_other_low_spins_over_this_one_eV": {"quartet": {"ωB97M-V": 0.18, "PBE0-D3(BJ)": 0.0, "r²SCAN-D4": 0.03, "B2GP-PLYP-D3(BJ)": 0.1}}, "starts_relaxed": {"by the learned potential": 72, "by DFT": 6}, "in_ωB97X-D3(BJ)": {"parts": [{"part": "Nb", "count": 1, "Hirshfeld_charge_e": 0.21, "Hirshfeld_spin": 0.91}, {"part": "OEt", "count": 2, "distances_Å": {"Nb–O": 1.924}, "Hirshfeld_charge_e": -0.38, "Hirshfeld_spin": 0.02}, {"part": "OEt", "count": 1, "distances_Å": {"Nb–O": 1.977}, "Hirshfeld_charge_e": -0.44, "Hirshfeld_spin": 0.07}], "angles_degrees": {"O–Nb–O": [106, 109, 145]}, "zero_point_energy_eV": 5.686, "atoms_Å": "Nb 0.000 0.000 0.000; C 1.282 3.420 -0.818; C 1.073 2.370 -1.907; O 0.579 1.177 -1.407; H 1.686 4.358 -1.241; H 0.326 3.642 -0.315; H 1.980 3.039 -0.056; H 0.374 2.771 -2.672; H 2.038 2.187 -2.426; C 2.294 -2.230 -1.898; C 1.403 -2.594 -0.711; O 0.226 -1.839 -0.691; H 2.588 -1.170 -1.832; H 1.743 -2.368 -2.843; H 3.206 -2.854 -1.925; H 1.984 -2.464 0.227; H 1.139 -3.673 -0.771; C -0.257 1.850 3.260; C -0.708 0.397 3.126; O -0.543 -0.093 1.841; H 0.805 1.942 2.980; H -0.840 2.493 2.580; H -0.390 2.215 4.294; H -1.776 0.318 3.420; H -0.135 -0.230 3.842"}}], "notes_on_the_results": {"doubts": ["In the reference determinant of B2GP-PLYP-D3(BJ), Nb(OEt)3⁻ is a mixture of spins (⟨S²⟩ is 1.25, against 0.75 for a pure doublet), which makes B2GP-PLYP-D3(BJ) less sure.", "In the reference determinant of B2GP-PLYP-D3(BJ), Nb(OEt)2⁻ is a mixture of spins (⟨S²⟩ is 2.29, against 2.00 for a pure triplet), which makes B2GP-PLYP-D3(BJ) less sure.", "OEt keeps 1 imaginary mode, of up to 64i cm⁻¹, which pushing the atoms that way didn't remove."]}, "run_times": ["ωB97X-D3(BJ) relaxations of a neutral species, with its vibrations, and its single points in four functionals and with spin–orbit coupling, and its ions at that structure, its Hartree–Fock orbitals and its dipole in small fields, in PySCF (25 atoms): 1,895 s on 16 vCPUs (AMD EPYC).", "search over the ions' shapes, conformers and spins, with the learned potential OrbMol-v2, 3 runs (8 to 25 atoms): 68 to 192 s each on 4 vCPUs (AMD EPYC, Intel Xeon).", "ωB97X-D3(BJ) relaxations of a cation, with its vibrations, and its single points in four functionals and with spin–orbit coupling, in PySCF (25 atoms): 1,535 s on 16 vCPUs (AMD EPYC).", "ωB97X-D3(BJ) relaxations of an anion, with its vibrations, and its single points in four functionals and with spin–orbit coupling, in PySCF (25 atoms): 2,481 s on 16 vCPUs (AMD EPYC).", "search over shapes, conformers and spins, with the learned potential OrbMol-v2 (17 atoms): 88 s on 4 vCPUs (AMD EPYC).", "ωB97X-D3(BJ) relaxations of a neutral species, with its vibrations, and its single points in four functionals and with spin–orbit coupling, and its ions at that structure, its Hartree–Fock orbitals and its dipole in small fields, in PySCF (17 atoms): 1,438 s on 8 vCPUs (AMD EPYC).", "ωB97X-D3(BJ) relaxations of a cation, with its vibrations, and its single points in four functionals and with spin–orbit coupling, in PySCF (17 atoms): 1,102 s on 8 vCPUs (AMD EPYC).", "ωB97X-D3(BJ) relaxations of an anion, with its vibrations, and its single points in four functionals and with spin–orbit coupling, in PySCF (17 atoms): 2,425 s on 8 vCPUs (Intel Xeon).", "ωB97X-D3(BJ) relaxations of a neutral species, with its vibrations, and its single points in four functionals and with spin–orbit coupling, and its ions at that structure, its Hartree–Fock orbitals and its dipole in small fields, in PySCF (8 atoms): 363 s on 4 vCPUs (AMD EPYC).", "ωB97X-D3(BJ) relaxations of a cation, with its vibrations, and its single points in four functionals and with spin–orbit coupling, in PySCF (8 atoms): 271 s on 4 vCPUs (AMD EPYC).", "ωB97X-D3(BJ) relaxations of an anion, with its vibrations, and its single points in four functionals and with spin–orbit coupling, in PySCF (8 atoms): 289 s on 4 vCPUs (AMD EPYC)."]}